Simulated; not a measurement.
{"formula": "MgNbVO6", "space_group": "P4_2nm", "property": "spin–orbit splittings at the band edges", "method": {"name": "r²SCAN with spin–orbit coupling", "program": "dft", "known_error": "In our tests on 11 semiconductors with no atom heavier than tellurium, r²SCAN's split-off energies were typically 5% under the measured ones (in Carrier and Wei, arXiv:cond-mat/0403409), while its gaps are usually too narrow, and its spin splittings have had only one test against measurement (Sakano et al., arXiv:1205.3005)."}, "notes": ["The bands, and so the gap, were made self-consistent with spin–orbit coupling, with no atom moved.", "The remaining notes are on the crystal's structure and ground state.", "The gap in r²SCAN is typically 20 to 30% too narrow, by our tests."], "structure": {"cell": {"a": 4.641, "c": 8.901}, "sites": [["Mg", "2a", 0, 0, 0], ["Nb", "2a", 0, 0, 0.3316], ["V", "2a", 0, 0, 0.6673], ["O", "4c", 0.1865, 0.1865, 0.5166], ["O", "4c", 0.198, 0.198, 0.824], ["O", "4c", 0.2104, 0.2104, 0.1809]], "relaxed_in": "r²SCAN", "starting_structure": "a calculated one from the Alexandria database"}, "values": {"r²SCAN_gap_without_the_coupling_eV": 1.33, "r²SCAN_gap_with_the_coupling_eV": 1.33, "valence_top_at": "Γ", "conduction_bottom_at": "Γ", "valence_spin_splitting_meV": 0, "valence_spin_splitting_coefficient_α_eV_Å": "under 0.05", "conduction_spin_splitting_meV": 0, "conduction_spin_splitting_coefficient_α_eV_Å": "under 0.05"}, "ground_state": {"method": "r²SCAN", "program": "dft", "energy_above_hull_meV_per_atom": 101, "magnetic_order": "none"}, "notes_on_the_results": {"notes": ["Without the coupling, neither edge is a threefold level that lies clear of the other bands, so no split-off energy is given.", "Spins at the valence edge: the band's two branches lie within 1 meV of each other. Near Γ they have no splitting that is linear in k, or one with a coefficient under 0.05 eV Å.", "Spins at the conduction edge: the band's two branches lie within 1 meV of each other. Near Γ they have no splitting that is linear in k, or one with a coefficient under 0.05 eV Å."]}, "run_times": {"this_property": ["r²SCAN+SOC single point with band energies (18 atoms, 75 k-points, with a search for the band edges over many further k-points): 32 s on 16 vCPUs (AMD EPYC)."]}}